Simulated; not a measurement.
{"step": "H in the O vacancy → the vacancy + H on a nearby anion, in a cell of charge +1", "site": "a vacancy of O", "place": "3.2 Å into the amorphous HfO₂ from interface 1, monolayer WSe₂ under amorphous HfO₂", "stack": "amorphous HfO₂ on monolayer WSe₂", "series": ["the reactions of one O vacancy (at O136, a vacancy of O) in a stack of amorphous HfO₂ on monolayer WSe₂, by the reagent", "the step H in the O vacancy → the vacancy + H on a nearby anion, in a cell of charge +1, at the O vacancy of amorphous HfO₂ in a stack of amorphous HfO₂ on monolayer WSe₂, by its depth at interface 1, monolayer WSe₂ under amorphous HfO₂"], "model": "The clean cell has 210 atoms and is 13.2 × 11.4 Å in the plane. It repeats 6 Å of monolayer WSe₂ and 14 Å of amorphous HfO₂, with no vacuum. The periodic stack alternates unstrained monolayer WSe₂ with amorphous HfO₂, whose outermost O atoms are 12 Å apart, across van der Waals gaps. Two Se atoms have weak bonds, of 3.2 and 3.3 Å, to exposed Hf. The oxide's faces have 2.7 hydroxyl groups per nm². The oxide was melted and quenched alone, between flat walls, on the learned potential NEP89, and then annealed on the learned potential PET-MAD, while a restraint kept the film from polarising along the normal. This one was chosen from 8 that r²SCAN+rVV10 relaxed, by their energies, gaps, built-in fields and odd coordinations. r²SCAN+rVV10 aged it by keeping whichever of 126 local disturbances lowered it, and relaxed its atoms and its period. It is one model of many possible local structures.", "method": "Plane-wave PAW DFT in our DFT code, with waves that fade out about a cutoff of 510 eV and end at 561, the one k-point (¼, ¼, ¼) and 0.01 eV of Gaussian smearing. A model of springs sketched routes for this step, with its possible partners and the sides from which they meet. A learned potential followed those, and proposed 4 routes. The meta-GGA r²SCAN took a single point at each one's top, and relaxed the ends of the lowest 2, with all atoms free in a fixed lattice. It ran a climbing-image nudged elastic band of five inner images on 1 of them. The screened hybrid HSE06 then relaxed that route's ends and band again. The values in the double range-separated hybrid HISS are single points on HSE06's structures. In this stack r²SCAN has rVV10 and HSE06 has D3(BJ), and the others have no dispersion. A charge's periodic images are removed by this study's own solution of Komsa and Pasquarello's model for layered dielectrics. A band edge is the bulk's in the same functional, lined up by the potential in its layer. In the model that corrects for periodic images, the sheet has its bulk crystal's permittivities over one layer's spacing, and a further 0.6 Å of vacuum, with smoothed edges, parts it from the insulator on each side. That width was fitted to the far atoms' potentials in 58 charged states of such stacks with glasses, and in five with h-BN. Every functional's start, top and end were solved with a search for lower electronic states. This is one step at one site of one model, and another mechanism can be lower. The energies have no vibrations, tunnelling or temperature.", "known_errors": "Against 10 measured activation energies of H₂'s reaction with dangling bonds and of the H's loss, with zero-point terms, HSE06 was 0.35 eV off on average (16% of their size). That missed our marks, but beat predicting no change between like cases. The others' mean misses were: HISS 0.36 eV (17%), r²SCAN 0.39 eV (18%). At the Si and Ge of a channel, its barriers counted from H₂ in the gas were on average 0.33 eV too low (21%), and its energies to free an H atom 0.48 eV too high (18%). Some of the measured barriers count from H₂ dissolved in the oxide, which could move that first error by 0.1 eV (6%) either way. Those are all in Si, SiGe, SiC or SiO₂, and no other material's, passivant's or step's energy was checked. In 162 cases drawn at random, a wider search from another seed found a top over 0.1 eV lower in r²SCAN for 11, by up to 1.05 eV (65% of its barrier). In 124 cases, VASP's r²SCAN barrier on the same structures differed by 0.01 eV on average (0.9%).", "notes": ["In r²SCAN the program warned that an end may lie above its minimum, which would make the barrier from it too low."], "conventions": "The reaction energy is the end's less the start's. Each is this route's own local minimum, with the reactants or the products side by side, and their lowest form can lie well under it. Atoms keep their numbers in the clean stack, but for added ones and the site's own H, which follow those, and z runs across the layers. Each near atom is given in one periodic image, so a bond may cross the cell's edge. An IAO charge is an atom's charge in our DFT code's intrinsic atomic orbitals. This thin cell's gap is wider than the bulk's, so it can hold a carrier on atoms that it would leave in a thick layer.", "bonds_in_HSE06": {"broken": ["Hf52–O101", "Hf58–H211", "Hf70–O145", "Hf94–H211"], "formed": ["O101–H211"]}, "barrier_eV": {"HSE06": 2.0, "HISS": 2.19, "r²SCAN": 1.99}, "reverse_barrier_eV": {"HSE06": 0.12, "HISS": 0.2, "r²SCAN": 0.08}, "reaction_energy_eV": {"HSE06": 1.88, "HISS": 1.99, "r²SCAN": 1.91}, "agreement_of_the_functionals": {"spread_of_the_barrier": "0.20 eV, or 10% of HSE06's barrier", "all_give_the_reaction_energy_one_sign": true}, "paths": {"HSE06": {"distance_along_it_angstrom": [0.0, 1.1, 1.72, 2.99, 3.89, 5.07, 6.53], "uncorrected_energy_eV": [0.0, 0.1, 0.1, 0.02, 0.11, 2.0, 1.87], "lengths_angstrom": {"Hf52–O101": [2.25, 2.66, 3.13, 2.3, 2.55, 3.12, 2.96], "Hf58–H211": [2.13, 2.19, 2.27, 2.14, 2.16, 2.14, 2.6], "Hf63–H211": [3.29, 3.51, 3.72, 3.36, 3.4, 2.55, 2.56], "Hf70–O145": [2.56, 3.1, 3.22, 2.78, 3.13, 3.3, 3.34], "Hf94–H211": [1.91, 1.94, 1.96, 1.92, 1.92, 2.24, 3.28], "O101–H211": [2.58, 2.47, 2.36, 2.56, 2.43, 1.12, 0.99]}}, "r²SCAN": {"distance_along_it_angstrom": [0.0, 1.25, 1.89, 3.23, 4.38, 5.67, 6.43], "uncorrected_energy_eV": [0.0, 0.07, 0.07, 0.01, 0.33, 1.98, 1.89], "lengths_angstrom": {"Hf52–O101": [2.26, 2.71, 3.19, 2.31, 2.74, 3.02, 2.97], "Hf58–H211": [2.13, 2.19, 2.27, 2.14, 2.15, 2.39, 2.61], "Hf63–H211": [3.31, 3.53, 3.78, 3.37, 3.09, 2.49, 2.57], "Hf70–O145": [2.65, 3.23, 3.3, 2.91, 3.32, 3.41, 3.41], "Hf94–H211": [1.91, 1.95, 1.95, 1.91, 1.87, 2.71, 3.31], "O101–H211": [2.57, 2.44, 2.35, 2.53, 2.07, 0.98, 0.99]}}}, "hydrogen's_vibrations_in_r²SCAN": {"moving_atoms_with_all_others_held": ["H211"], "harmonic_modes_per_cm": {"start": [812, 890, 1609], "top": ["157i", 1017, 3252], "end": [700, 1146, 3053]}, "zero_point_energy_to_add_eV": {"barrier": {"H": 0.059, "D": 0.042}, "reverse_barrier": {"H": -0.039, "D": -0.028}, "reaction_energy": {"H": 0.098, "D": 0.07}}}, "rates": {"about": "Estimates as (kT/h) exp(−barrier/kT), with any zero-point term above, and with no entropy or tunnelling. They are for atoms that already lie as at that end, so the supply of a reactant isn't in them. A barrier under 0.15 eV has none, nor has a path with no top between its ends, or an end that is held or that lies over a dip. The isotope ratio is from the harmonic partition functions of the modes above. An error of 0.1 eV is a factor of 18 at 125 °C, and of 6 at 400 °C.", "forward at 125 °C": {"log10_per_second": {"HSE06": -13.1, "HISS": -15.5, "r²SCAN": -13.0}, "spread_in_decades": 2.5, "rate_over_that_with_D_for_every_moving_H": 0.7}, "forward at 400 °C": {"log10_per_second": {"HSE06": -2.3, "HISS": -3.7, "r²SCAN": -2.2}, "spread_in_decades": 1.5, "rate_over_that_with_D_for_every_moving_H": 0.9}, "reverse at 125 °C": {"log10_per_second": {"HISS": 10.9}, "rate_over_that_with_D_for_every_moving_H": 1.5}, "reverse at 400 °C": {"log10_per_second": {"HISS": 11.9}, "rate_over_that_with_D_for_every_moving_H": 1.4}}, "electrons_in_HSE06": {"gap of monolayer WSe₂, eV": 1.75, "start": {"iao_charges": {"H211": -0.27, "Hf94": 1.39, "Hf58": 1.48, "Hf63": 1.57, "O101": -0.75}}, "top": {"iao_charges": {"H211": 0.19, "Hf94": 1.09, "Hf58": 1.43, "Hf63": 1.56, "O101": -0.74}, "localised orbitals over the valence edge of monolayer WSe₂": [{"eV": 0.61, "spin": "both", "filling": 1.0, "largest_shares": {"H211": 0.26, "Hf94": 0.21, "O101": 0.12, "Hf58": 0.04}}]}, "end": {"iao_charges": {"H211": 0.36, "Hf94": 1.06, "Hf58": 1.39, "Hf63": 1.56, "O101": -0.74}, "localised orbitals over the valence edge of monolayer WSe₂": [{"eV": 0.84, "spin": "both", "filling": 1.0, "largest_shares": {"Hf94": 0.33, "Hf58": 0.14, "Hf73": 0.08}}]}}, "ends_in_HSE06": {"start": [{"atom": "H211", "bonds_angstrom": {"Hf94": 1.907, "Hf58": 2.128}, "bond_angles_degrees": [139.0]}, {"atom": "Hf94", "bonds_angstrom": {"H211": 1.907, "O150": 1.946, "O132": 2.023, "O185": 2.073, "O128": 2.141, "Se7": 3.132}}, {"atom": "Hf58", "bonds_angstrom": {"O101": 2.008, "O152": 2.094, "O151": 2.095, "O176": 2.114, "H211": 2.128, "O157": 2.185, "O145": 2.206}}, {"atom": "Hf63", "bonds_angstrom": {"O150": 1.952, "O101": 2.011, "O143": 2.026, "O165": 2.157, "O188": 2.167, "O194": 2.18}}, {"atom": "O101", "bonds_angstrom": {"Hf58": 2.008, "Hf63": 2.011, "Hf52": 2.254}, "bond_angles_degrees": [109.1, 110.2, 140.3]}], "end": [{"atom": "H211", "bonds_angstrom": {"O101": 0.986}}, {"atom": "Hf94", "bonds_angstrom": {"O150": 1.995, "O132": 2.032, "O185": 2.066, "O128": 2.169, "Se7": 3.345}}, {"atom": "Hf58", "bonds_angstrom": {"O176": 2.068, "O152": 2.094, "O157": 2.096, "O101": 2.109, "O145": 2.208, "O151": 2.248}}, {"atom": "Hf63", "bonds_angstrom": {"O150": 1.92, "O143": 2.033, "O101": 2.071, "O165": 2.136, "O188": 2.173, "O194": 2.188}}, {"atom": "O101", "bonds_angstrom": {"H211": 0.986, "Hf63": 2.071, "Hf58": 2.109}, "bond_angles_degrees": [108.4, 108.8, 135.4]}]}, "near_atoms_in_HSE06_angstrom": {"start": {"H211": [0.41, -0.66, 0.01], "O101": [0.2, 1.86, 0.55], "Hf58": [1.53, 0.57, 1.33], "Hf94": [0.38, -1.14, -1.83], "O150": [-0.06, 0.72, -2.17], "Hf63": [-0.87, 2.16, -1.13], "O128": [-1.67, -1.63, -1.48], "O152": [0.55, -0.81, 2.56], "O163": [-2.48, -0.42, 1.35], "O143": [-2.59, 1.24, -0.59], "O132": [2.34, -1.41, -1.39], "O176": [2.96, 1.0, -0.17], "Hf82": [-1.35, -1.43, 2.63], "O185": [0.33, -3.0, -0.91], "O157": [2.69, -1.28, 1.35], "O145": [0.59, 1.75, 2.94], "Hf57": [-3.32, -0.71, -0.68], "Hf73": [2.06, -2.85, 0.15], "O188": [0.77, 3.48, -1.66], "O194": [-1.01, 3.89, 0.19], "O156": [-1.97, 2.1, 2.59], "Hf80": [-3.43, 1.59, 1.34], "H204": [1.48, 3.13, -2.2], "Hf52": [-0.48, 3.33, 2.13], "O151": [3.03, 1.67, 2.3], "O165": [-2.16, 3.6, -2.06], "Hf98": [2.17, 1.54, 4.22], "H206": [-2.8, 3.39, -2.76], "Hf70": [-1.31, 1.65, 4.66]}, "top, those over 0.1 Å from the start": {"H211": [0.0, 0.0, 0.0], "O101": [-0.09, 1.06, 0.36], "Hf58": [1.66, 0.5, 1.26], "Hf94": [0.45, -1.22, -1.83], "O150": [-0.13, 0.63, -2.3], "Hf63": [-0.86, 2.06, -1.23], "O152": [0.61, -0.65, 2.68], "O185": [0.4, -3.09, -0.97], "O145": [0.88, 2.09, 2.52], "O188": [0.94, 3.26, -1.5], "O194": [-0.76, 3.66, 0.25], "O156": [-1.85, 1.99, 2.65], "H204": [1.64, 2.95, -2.07], "Hf52": [-0.55, 3.48, 2.28], "O151": [3.24, 1.51, 2.33], "Hf98": [2.13, 1.56, 4.11], "H206": [-2.74, 3.5, -2.74], "Hf70": [-1.51, 1.68, 4.76]}, "end, those over 0.1 Å from the start": {"H211": [-0.96, 0.49, 0.72], "O101": [-0.26, 1.13, 0.45], "Hf58": [1.6, 0.45, 1.19], "Hf94": [0.5, -1.12, -1.73], "Hf63": [-0.9, 2.11, -1.25], "O128": [-1.59, -1.6, -1.42], "O152": [0.61, -0.63, 2.68], "O163": [-2.31, -0.34, 1.32], "O143": [-2.66, 1.29, -0.66], "O132": [2.48, -1.43, -1.38], "O185": [0.43, -3.06, -1.02], "O145": [0.89, 2.11, 2.47], "O188": [0.99, 3.2, -1.35], "O194": [-0.82, 3.72, 0.22], "O156": [-1.88, 2.02, 2.65], "H204": [1.71, 2.82, -1.86], "Hf52": [-0.55, 3.47, 2.25], "O151": [3.25, 1.47, 2.32], "O165": [-2.09, 3.69, -2.06], "Hf98": [2.13, 1.55, 4.06], "H206": [-2.73, 3.58, -2.78], "Hf70": [-1.51, 1.68, 4.75]}}, "other_routes_in_r²SCAN": ["Its end relaxed to the start's bonds, or most of the way."], "run_times": ["r²SCAN relaxation in our DFT code (210 atoms): 117 s on 16 vCPUs (AMD EPYC).", "r²SCAN single point with a search for lower states in our DFT code (210 atoms): 329 s on 32 vCPUs (AMD EPYC).", "sketches of the reaction's routes from a model of springs: 5 s on 2 vCPUs (AMD EPYC).", "searches for saddles and their ends with a learned potential, and not DFT (210 atoms): 57 s on one shared H100.", "r²SCAN single point in our DFT code, 4 runs (210 atoms): 75 to 249 s each on 16 vCPUs (AMD EPYC, Intel Xeon).", "r²SCAN relaxation of a reaction's end in our DFT code, 4 runs (210 atoms): 265 to 562 s each on 16 vCPUs (AMD EPYC, Intel Xeon).", "r²SCAN elastic band in our DFT code (210 atoms): 2,801 s on 32 vCPUs (Intel Xeon).", "r²SCAN single point with a search for lower states in our DFT code, 3 runs (210 atoms): 29 to 37 s each on one H100.", "HSE06 relaxation in our DFT code (210 atoms): 37 s on one H200.", "HSE06 single point with a search for lower states in our DFT code (210 atoms): 66 s on one H200.", "HSE06 relaxation of a reaction's end in our DFT code, 2 runs (210 atoms): 23 to 34 s each on one H100.", "HSE06 elastic band in our DFT code (210 atoms): 173 s on one H100.", "HSE06 single point with a search for lower states in our DFT code, 3 runs (210 atoms): 66 to 84 s each on one H100.", "HISS single point with a search for lower states in our DFT code, 3 runs (210 atoms): 92 to 140 s each on one H100.", "HISS single point with a search for lower states in our DFT code (210 atoms): 122 s on one H200.", "r²SCAN displacements of hydrogen in our DFT code, 3 runs (210 atoms): 374 to 667 s each on 16 vCPUs (AMD EPYC, Intel Xeon)."]}